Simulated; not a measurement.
{"series": "MoO2I2* + Si* → MoO2I* + SiI*, on the clean faces of conductors", "what_changes": "the face", "about": "These values are gathered from the members' own records, and the series may have further members that aren't given here. A pair of members is compared in the methods that have both. The methods disagree on it if two put it in opposite orders, each by more than any stated margin, and it's otherwise too close to tell if one is within that margin. Signs are counted likewise. A percentage is null where the mean size is within the margin. Agreement between methods doesn't show that they're right.", "quantities": [{"quantity": "the reaction's energy, in eV", "methods_and_checks": ["Plane-wave PAW DFT. rev-vdW-DF2 made the structures and vibrations, from starts that learned potentials proposed, and r²SCAN+rVV10, optB88-vdW and RPBE are single points on those structures. optB88-vdW is close kin to rev-vdW-DF2, so their agreement shows little, and RPBE has no dispersion, so it binds large fragments too weakly. A star marks what is adsorbed. Each fragment is alone in its cell on a clean face, where a film that grows is crowded and rough. Energies are electronic, with no zero-point energy unless they say so. Against 9 binding energies of H, O and small molecules on Ru, Rh and Ir, derived from measurements, the mean absolute error was 0.33 eV (29% of the mean size) in rev-vdW-DF2, 0.49 (43%) in r²SCAN+rVV10, 0.33 (29%) in optB88-vdW and 0.29 (25%) in RPBE. In rev-vdW-DF2, all of them were too strong. RPBE's error is mostly that of NH₃ and two alkanes, which it binds too weakly or not at all. In rev-vdW-DF2, 7 differences between them of over 0.2 eV (0.61 on average) were 25% off, and 100% had the right sign. So rev-vdW-DF2 missed our pass mark (0.2 eV and 25%, with differences under 50% off and 85% right in sign). Trends between faces are barely tested. No measured case had a halogen, a precursor or a large ligand, or was on Mo or a compound. In all 26 whole reactions that were checked against tabulated enthalpies (of metal halides, carbonyls and RuO₄), all four methods put the way from the gaseous precursor to the film too far uphill, by a mean 1.6 to 1.9 eV a molecule (47% to 57% of the mean size). Their spread doesn't show this error, and how it's shared among the steps is unknown."], "members": [{"member": "Mo(110)", "note": "MoO2I* is 0.47 eV higher in rev-vdW-DF2 in the lowest pose found with no bond past the usual limit.", "rev-vdW-DF2": 0.94, "r²SCAN+rVV10": 1.07, "optB88-vdW": 0.88, "RPBE": 0.53}, {"member": "Mo(321)", "rev-vdW-DF2": 2.08, "r²SCAN+rVV10": 2.25, "optB88-vdW": 1.98, "RPBE": 1.68}], "agreement": {"margin": 0.05, "all methods but RPBE": {"on_each_member's_sign": {"agree": 2, "disagree": 0}, "on_each_pair's_order": {"agree": 1, "disagree": 0}}, "all methods": {"on_each_member's_sign": {"agree": 2, "disagree": 0}, "on_each_pair's_order": {"agree": 1, "disagree": 0}}, "r²SCAN+rVV10 against rev-vdW-DF2": {"on_each_member's_sign": {"agree": 2, "disagree": 0}, "on_each_pair's_order": {"agree": 1, "disagree": 0}, "mean_difference": 0.15, "mean_absolute_difference_as_percent_of_the_mean_size": 9.9, "mean_absolute_difference_in_changes_between_members_as_percent_of_their_mean_size": 3.5}, "optB88-vdW against rev-vdW-DF2": {"on_each_member's_sign": {"agree": 2, "disagree": 0}, "on_each_pair's_order": {"agree": 1, "disagree": 0}, "mean_difference": -0.08, "mean_absolute_difference_as_percent_of_the_mean_size": 5.3, "mean_absolute_difference_in_changes_between_members_as_percent_of_their_mean_size": 3.5}, "RPBE against rev-vdW-DF2": {"on_each_member's_sign": {"agree": 2, "disagree": 0}, "on_each_pair's_order": {"agree": 1, "disagree": 0}, "mean_difference": -0.405, "mean_absolute_difference_as_percent_of_the_mean_size": 26.8, "mean_absolute_difference_in_changes_between_members_as_percent_of_their_mean_size": 0.9}}}, {"quantity": "the barrier, as the rise from the reactants to the highest of them, the top and the products, in eV", "methods_and_checks": ["Plane-wave PAW DFT. rev-vdW-DF2 made the structures and vibrations, from starts that learned potentials proposed, and r²SCAN+rVV10, optB88-vdW and RPBE are single points on those structures. optB88-vdW is close kin to rev-vdW-DF2, so their agreement shows little, and RPBE has no dispersion, so it binds large fragments too weakly. A star marks what is adsorbed. Each fragment is alone in its cell on a clean face, where a film that grows is crowded and rough. Energies are electronic, with no zero-point energy unless they say so. Against 15 barriers of small molecules on Ru, Rh, Ir and NiAl, derived from measurements (three are those of functionals that match molecular beams, one of them RPBE), the mean absolute error was 0.41 eV (46% of the mean size) in rev-vdW-DF2, 0.50 (55%) in r²SCAN+rVV10, 0.35 (39%) in optB88-vdW and 0.16 (18%) in RPBE. On average rev-vdW-DF2 put the 7 from the gas 0.56 eV (77%) too low, the 5 splittings on the surface 0.29 eV (31%) too low and the 3 recombinations 0.28 eV (22%) too high. In rev-vdW-DF2, 29 differences between them of over 0.2 eV (0.87 on average) were 58% off, and 86% had the right sign. So rev-vdW-DF2 missed our pass mark (0.2 eV and 25%, with differences under 50% off and 85% right in sign). RPBE met it. Trends between faces are barely tested. No measured case had a halogen, a precursor or a large ligand, or was on Mo or a silicide. In all 26 whole reactions that were checked against tabulated enthalpies (of metal halides, carbonyls and RuO₄), all four methods put the way from the gaseous precursor to the film too far uphill, by a mean 1.6 to 1.9 eV a molecule (47% to 57% of the mean size). Their spread doesn't show this error, and how it's shared among the steps is unknown."], "members": [{"member": "Mo(110)", "note": "MoO2I* is 0.47 eV higher in rev-vdW-DF2 in the lowest pose found with no bond past the usual limit.", "rev-vdW-DF2": 1.45, "r²SCAN+rVV10": 1.54, "optB88-vdW": 1.37, "RPBE": 1.18}, {"member": "Mo(111)", "note": "On the lowest proposed path DFT found no saddle, and its products relaxed straight back to the reactants. The path may rise further, so the barrier is a lower bound for it. MoO2I2* is 0.21 eV higher in rev-vdW-DF2 in the lowest pose found with no bond past the usual limit. MoO2I* has a pose 0.33 eV lower in rev-vdW-DF2 that counts as broken, though its Mo–I distance is only 3.57 Å, so its energy depends on where a bond is taken to end.", "r²SCAN+rVV10": 1.45, "RPBE": 1.06}, {"member": "Mo(321)", "note": "On the lowest proposed path DFT found no saddle, and its products relaxed straight back to the reactants. The path may rise further, so the barrier is a lower bound for it.", "rev-vdW-DF2": 2.08, "r²SCAN+rVV10": 2.25, "optB88-vdW": 1.98, "RPBE": 1.68}]}]}